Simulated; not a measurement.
{"formula": "In3AlAs4", "space_group": "P-43m", "property": "a dopant's or impurity's charge states, levels and formation energy", "of": {"defect": "Zn on Al's site"}, "series": ["Guests on Al's site in In3AlAs4 (P-43m)", "Zn on Al's site in different crystals"], "results": {"r²SCAN+rVV10": {"method": {"name": "r²SCAN+rVV10 supercell at one k-point, searched from several starting structures in PBEsol, corrected for its size, and set against HSE06's band edges, with the energies of the states that are stable or nearly so from a larger supercell of 96 atoms at four k-points", "program": "VASP 6.6.1 for the supercells and the alignment of the band edges, and our DFT code for the host's permittivities, gap in HSE06 and competing phases, with our own scripts for the search, the relaxations and the size correction", "known_error": "As it's run here, 23 levels of single acceptors were 0.20 eV from measured ones on average, or 48% of their mean depth, and mostly too deep. It gave no value for 1 more, which may be the harder ones. The tests of the method as it's run here weren't blind: the calculation, and our rules for which values count, were refined after results on those cases had been seen, though nothing was fitted to them. With earlier builds and no larger supercell, a blind test missed our pass mark on 15 acceptors, whose depths were 0.20 eV from measured ones on average (75% of the mean depth), and mostly too large. Formation energies were checked only for 8 interstitial 3d metals in Si, and were 0.43 eV (16%) from measured ones on average, and mostly too low.", "formation_energies": "They are VASP's, all shifted by under 0.01 eV, which is our DFT code's difference from it on single points at a charge of −1, each with its own elements. That is because VASP's PAW files here are lighter."}, "values": {"host_band_gap_in_HSE06_eV": 1.04, "stable_charges": [0, -1], "transition_levels": [{"charges": "0/-1", "rests_on": "a hydrogen-like model with r²SCAN's band mass", "above_valence_band_eV": 0.04, "below_conduction_band_eV": 0.99, "kind": "shallow acceptor"}], "formation_energy_with_fermi_level_at_valence_band_top_eV": {"0": 0.64, "-1": 0.68}, "formation_energy_with_fermi_level_in_mid_gap_eV": 0.16, "growth_for_these_energies": {"favours_the_defect": "most", "chemical_potentials_from_elements_at_0_K_eV": {"Zn": -0.2, "Al": -1.01}, "in_equilibrium_with": ["the phases into which the crystal would decompose, in its place", "solid Zn₃As₂ from the Materials Project", "solid ZnAs₂ from the Materials Project", "solid AlAs from the Materials Project"]}}, "bader_charges": {"method": "Bader's partition of r²SCAN+rVV10's density in our DFT code, on VASP's structures and spins, in units of e. They are usually much smaller than formal charges.", "by_the_cell's_charge": {"−1": {"guest": 0.6, "atom_that_it_replaces": 2.08, "nearest_neighbours": [{"element": "As", "count": 4, "mean_charge": -0.83, "in_the_perfect_crystal": -1.15}]}}}, "second_code": {"method": "Our DFT code repeated the stable states in r²SCAN+rVV10 as single points on VASP's structures and spins, with its own PAW files and its own energies of the elements. It then searched each for a lower electronic state, with the spin free and the atoms held. The structures, the band edges, any change in a larger supercell and any hydrogen-like estimate are taken from the first calculation, so those aren't checked.", "formation_energy_from_the_elements_in_mid_gap": {"VASP_eV": 0.98, "dft_eV": 0.98, "difference_as_percent": -0.1}, "search_by_charge": {"−1": "It found no state more than 0.05 eV lower."}}}, "HSE06": {"method": {"name": "HSE06 supercell at one k-point, with the atoms relaxed from where r²SCAN+rVV10 left them after a search in PBEsol, and corrected for its size, with r²SCAN+rVV10's changes of energy in a larger supercell of 96 atoms at four k-points", "program": "Our DFT code, after the semilocal runs in VASP 6.6.1, with our own scripts for the search, the relaxations and the size correction", "known_error": "As it's run here, 22 levels of single acceptors were 0.12 eV from measured ones on average, or 29% of their mean depth. It gave no value for 2 more, which may be the harder ones. The tests of the method as it's run here weren't blind: the calculation, and our rules for which values count, were refined after results on those cases had been seen, though nothing was fitted to them."}, "values": {"host_band_gap_eV": 1.04, "stable_charges": [0, -1], "transition_levels": [{"charges": "0/-1", "rests_on": "a hydrogen-like model with r²SCAN's band mass", "above_valence_band_eV": 0.04, "below_conduction_band_eV": 0.99, "kind": "shallow acceptor"}]}}, "DD-RSH-CAM": {"method": {"name": "DD-RSH-CAM supercell at one k-point, with the atoms relaxed from where r²SCAN+rVV10 left them after a search in PBEsol, and corrected for its size, with r²SCAN+rVV10's changes of energy in a larger supercell of 96 atoms at four k-points", "program": "Our DFT code, after the semilocal runs in VASP 6.6.1, with our own scripts for the search, the relaxations and the size correction", "known_error": "As it's run here, 20 levels of single acceptors were 0.53 eV from measured ones on average, or 122% of their mean depth, and mostly too deep. We count that as a miss. It gave no value for 4 more, which may be the harder ones. The tests of the method as it's run here weren't blind: the calculation, and our rules for which values count, were refined after results on those cases had been seen, though nothing was fitted to them."}, "values": {"host_band_gap_eV": 1.15, "stable_charges": [0, -1], "transition_levels": [{"charges": "0/-1", "rests_on": "a hydrogen-like model with r²SCAN's band mass", "above_valence_band_eV": 0.04, "below_conduction_band_eV": 1.11, "kind": "shallow acceptor"}]}}}, "agreement": "The functionals r²SCAN+rVV10, HSE06 and DD-RSH-CAM agree that this defect can turn negative (an acceptor level), and that it is stable at a charge of 0 and −1. A level counts here however deep it is, and needn't dope the crystal. The one level that can be compared is (0/−1): r²SCAN+rVV10, HSE06 and DD-RSH-CAM make it shallow by the same hydrogen-like model, and differ by 1% of the gap. These results aren't independent: the hybrids start from r²SCAN+rVV10's structures and spins, or from each other's, and try no other charge, and r²SCAN+rVV10 takes HSE06's band edges.", "formation_energy_from_the_elements_in_mid_gap": {"about": "The guest comes from its element at 0 K, and any atom that it replaces returns to its own, so no compound limits their chemical potentials. The Fermi level is in the middle of HSE06's gap, and each method has its own lowest charge there. The elements have r²SCAN's structures and magnetic orders in each method, but for weak moments and moves worth under 0.05 eV, and any change that r²SCAN found in a larger supercell is added in each. Unless it's noted otherwise, the r²SCAN and rev-vdW-DF2 values are VASP's, shifted by our DFT code's difference from it on single points in r²SCAN. The HSE06 value comes from the same code and supercells as its levels, with no dispersion forces. The rev-vdW-DF2 value comes from single points in VASP on r²SCAN's structures and spins, at each charge within 0.5 eV of the lowest in r²SCAN. HSE06's and rev-vdW-DF2's formation energies haven't been checked against measurements.", "r²SCAN+rVV10": {"program": "VASP, shifted towards our DFT code", "charge": -1, "energy_eV": 0.98}, "HSE06": {"program": "our DFT code", "charge": -1, "energy_eV": 0.97, "by_charge_with_fermi_level_at_valence_band_top_eV": {"−1": 1.48}}, "rev-vdW-DF2": {"program": "VASP, shifted towards our DFT code", "charge": -1, "energy_eV": 0.93}, "agreement": {"on_the_sign": "they agree", "spread_eV": 0.05, "spread_as_percent_of_the_mean_size": 5}}, "explaining_quantities": {"about": "These are for the first supercell, and the charges that came out stable, except those whose energy is only an estimate. Each functional relaxes from the last one's structure, and stops once it's predicted to gain under 8 meV more (16 in r²SCAN, after its first step), so distances may be a few hundredths of an Å off its own minimum, or still the last one's. One k-point can split bonds that should be equal, by as much as 6% for a soft centre in a narrow gap, and so a splitting of that size doesn't show a real distortion. A guest's move off its site may be false too. Orbitals are Kohn–Sham ones at the supercell's one k-point, which misses the band edges, and count from that functional's own valence-band top with no correction for the cell's charge, so they aren't transition levels. The nearest atoms needn't all be bonded.", "host_band_edges_on_r²SCAN+rVV10's_structure_with_the_mean_potentials_aligned": {"r²SCAN+rVV10": {"valence_band_top_eV": 0.0, "conduction_band_bottom_eV": 0.74}, "HSE06": {"valence_band_top_eV": -0.17, "conduction_band_bottom_eV": 0.87}}, "host_static_permittivity_in_r²SCAN_principal_values": [13.6, 13.6, 13.6], "r²SCAN+rVV10": {"moments_and_shares": "within VASP's atomic spheres", "nearest_atoms_of_the_replaced_atom_Å": {"As": [2.48, 2.48, 2.48, 2.48]}, "by_charge": {"-1": {"no_atom_moved_in_this_functional": true, "nearest_atoms_Å": {"As": [2.44, 2.45, 2.45, 2.46]}, "guest_off_its_site_Å": 0.02, "largest_move_of_a_host_atom_Å": 0.05, "the_cell's_moment_μB": 0, "highest_filled_orbital": {"eV": -0.35, "percent_on_the_guest": 3}, "lowest_empty_orbital": {"eV": 2.15, "percent_on_the_guest": 0}}}}, "HSE06": {"moments_and_shares": "Hirshfeld's and Voronoi's, in our DFT code", "nearest_atoms_of_the_replaced_atom_Å": {"As": [2.48, 2.48, 2.48, 2.48]}, "by_charge": {"-1": {"nearest_atoms_Å": {"As": [2.47, 2.48, 2.48, 2.49]}, "guest_off_its_site_Å": 0.01, "largest_move_of_a_host_atom_Å": 0.04, "the_cell's_moment_μB": 0, "highest_filled_orbital": {"eV": -0.39, "percent_on_the_guest": 2}, "lowest_empty_orbital": {"eV": 2.51, "percent_on_the_guest": 0}}}}, "DD-RSH-CAM": {"moments_and_shares": "Hirshfeld's and Voronoi's, in our DFT code", "nearest_atoms_of_the_replaced_atom_Å": {"As": [2.48, 2.48, 2.48, 2.48]}, "by_charge": {"-1": {"nearest_atoms_Å": {"As": [2.48, 2.49, 2.49, 2.49]}, "guest_off_its_site_Å": 0.01, "largest_move_of_a_host_atom_Å": 0.04, "the_cell's_moment_μB": 0, "highest_filled_orbital": {"eV": -0.39, "percent_on_the_guest": 2}, "lowest_empty_orbital": {"eV": 2.54, "percent_on_the_guest": 1}}}}}, "structure": {"host": {"relaxed_in": "r²SCAN+rVV10", "relaxed_by": "our DFT code", "cell": {"a": 5.973}, "sites": [["In", "3c", 0, 0.5, 0.5], ["Al", "1a", 0, 0, 0], ["As", "4e", 0.2392, 0.2392, 0.2392]], "starting_structure": "an ordered model of a disordered alloy, made by putting other elements into a structure from the Materials Project or the Crystallography Open Database and relaxing it with the learned potential PET-OMat"}, "defect_in_r²SCAN+rVV10": {"supercell_vectors_Å": [[-5.973, -5.973, 5.973], [-5.973, 5.973, 5.973], [-5.973, 0.0, -11.945]], "the_16_nearest_atoms_from_the_guest_by_charge_Å": {"-1": [["As", -1.42, -1.41, 1.4], ["As", 1.41, -1.4, -1.43], ["As", 1.41, 1.43, 1.4], ["As", -1.41, 1.43, -1.43], ["In", 2.97, 0.05, 2.96], ["In", -0.04, -2.97, 2.96], ["In", -2.98, -0.02, 2.96], ["In", 2.98, -2.97, -0.06], ["In", -2.98, -2.97, 0.01], ["In", 0.02, 2.99, 2.96], ["In", -2.97, 2.98, -0.05], ["In", 2.97, 2.99, 0.0], ["In", -2.97, 0.05, -2.99], ["In", 0.04, -2.97, -3.0], ["In", 2.98, -0.02, -2.99], ["In", -0.03, 2.99, -2.99]]}}}, "notes": {"on all the methods": ["Charges from +1 to −1 were calculated, in a supercell of 48 atoms whose images lie 10.3 Å apart. There, at one mean-value k-point, away from Γ, VASP relaxed twelve defect structures with PBEsol, and then, with r²SCAN+rVV10, the best at each charge that the defect held. A relaxation stops, often at its first step in the second functional, once it is predicted to gain under 4 meV more in the first or 8 meV in the second (16 after its first step), and that gain is counted. One that runs out of steps may have up to 50 meV left. The size correction (after Kumagai and Oba) uses a static permittivity of 13.6. Of the structures in PBEsol, 4 began from random distortions, at a charge of −1. Where PBEsol left other forms near the best there, the lowest few were relaxed in r²SCAN+rVV10 too. That stage found no clearly lower state that is counted.", "Only the nearest neighbours are listed, so longer bonds may be left out.", "Every value leaves out spin–orbit coupling, which in r²SCAN+rVV10 narrows the host's gap by 0.10 eV (14%).", "The host was relaxed with its symmetry kept. On a coarser k-mesh that both codes took, VASP's gap with the supercell's PAW files differs from our DFT code's in HSE06 by −0.013 eV (−1.3%), and in DD-RSH-CAM by −0.074 eV (−6.4%). The conduction-band bottom is set by our DFT code's gap, so depths below it from VASP's cells would change by as much against VASP's own.", "DD-RSH-CAM's share of exact exchange comes from the electronic permittivity in r²SCAN, and wasn't made self-consistent. Fitted to the screening in the random-phase approximation on r²SCAN's bands, its inverse range is 1.17 Å⁻¹.", "The search can still miss a lower structure. In 91 settled defects of a random sample, twelve further random starting structures at each charge that they held lowered the least energy at some Fermi level by over 0.1 eV in 11, in r²SCAN's first supercell. The median of those falls was 0.4 eV (17% of the gap), and the largest 1.9 eV. Counting unstable charges too, 27 of 424 states fell by over 0.1 eV. This record's values include no such further random structures.", "To scale any error here, 0.1 eV is 9.6% of this crystal's gap in HSE06. The tests and other runs of ours that the methods' notes cite mostly used earlier builds of the programs."], "on r²SCAN+rVV10": ["Aligned by the mean electrostatic potential, HSE06's valence-band top lies 0.17 eV below r²SCAN+rVV10's, and its conduction-band bottom 0.13 eV above r²SCAN+rVV10's, whose gap is 0.74 eV with the supercell's settings. Unless it is said below, a deep level stays put while those edges move, so its depth changes by that edge's shift.", "With r²SCAN+rVV10, VASP also relaxed the states that are stable or nearly so in a larger supercell, of 96 atoms whose images lie 14.6 Å apart, and corrected them likewise. That changed their energies by +0.01 eV at −1. In that cell they and the perfect crystal were last relaxed with four k-points in place of one, which by itself changed their energies by up to 0.01 eV. The results include those changes, while the structures are the first cell's. Any other charge takes the change of the nearest one that was repeated. Counting from the valence-band top, the first cell alone gave (0/−1) shallow, about 0.043 eV from the valence-band top by a hydrogen-like model.", "The level (0/−1) is shallow: no deeper state of its hole was found by a search that began in PBEsol, and a hydrogen-like model with a calculated band mass of 0.59 free-electron masses binds it by roughly 0.043 eV.", "At a charge of −1, it has 4 As at 2.45 Å, where Al had 4 As at 2.47 Å.", "These energies put the crystal 8 meV per atom above its competing phases of other formulas, which is within the functional's error, so it is taken as level with them, which narrows the chemical potentials' range or fixes them.", "With the Fermi level less than 0.36 eV below the conduction-band bottom its energy is below zero, so it would form until it had pushed the Fermi level back.", "The chemical potentials rest on energies at 0 K in r²SCAN+rVV10, by our DFT code, of the elements, the host and any competing phases, each relaxed within its symmetry and searched for lower magnetic states in small cells. Those phases were picked from lists of known and predicted crystals by earlier calculations and learned potentials' estimates, so one may have been missed. Unmeasured cells that seem to be only the host with a little of the guest weren't counted."], "on HSE06": ["Our DFT code then relaxed the perfect cell and two of the defect's structures in HSE06, on the same lattice but without dispersion forces. The perfect cell's atoms hardly moved. The valence-band top and the gap of 1.04 eV are HSE06's by our DFT code for the crystal's own cell, whose atoms were relaxed likewise, but on a k-mesh and with its symmetry kept. That hardly changed the gap.", "At each structure's end our DFT code searched for a lower electronic state, with the net spin free. The atoms were held in that search, so it can miss a state that is lower only once they have moved. For the states that count it found none more than 0.03 eV lower.", "With r²SCAN+rVV10, VASP also relaxed the states that are stable or nearly so in a larger supercell, of 96 atoms whose images lie 14.6 Å apart, and corrected them likewise. That changed their energies by +0.01 eV at −1. In that cell they and the perfect crystal were last relaxed with four k-points in place of one, which by itself changed their energies by up to 0.01 eV. HSE06 wasn't run in that cell, and its energies at those charges are given the same changes. Any other charge takes the change of the nearest one that was repeated.", "As the Fermi level rises through the gap, the defect's charge goes from 0 to −1. (0/−1) is shallow: no deeper state of its hole was found, and a hydrogen-like model with a calculated band mass of 0.59 free-electron masses binds it by roughly 0.043 eV. No positive state was found to be stable in the gap.", "Counting from the valence-band top, the study from r²SCAN+rVV10's energies, in the same gap, has (0/−1) shallow, about 0.043 eV from the valence-band top by a hydrogen-like model.", "At a charge of −1, it has 4 As at 2.48 Å, where Al had 4 As at 2.47 Å.", "In HSE06 some of the charge is in a band at a charge of 0, so that state is left out.", "The defect's own relaxation in HSE06 gained 0.02 eV at −1.", "These further numbers aren't settled. A state at a charge of 0 isn't counted, since some of the charge is in a band. If it is counted, then by HSE06's own states, at 0 and −1, (0/−1) lies 0.20 eV inside the valence band. The energy of so spread a hole depends on the cell. At its one k-point, the perfect crystal's highest filled level lies 0.51 eV below the valence-band top, and the hole gains up to 0.10 eV by exchange with itself.", "A shallow level's depth isn't the hybrid's own, since the model takes the mass and permittivity that the study in r²SCAN used."], "on DD-RSH-CAM": ["Our DFT code then relaxed the perfect cell and two of the defect's structures in DD-RSH-CAM, on the same lattice but without dispersion forces. The perfect cell's atoms hardly moved. The valence-band top and the gap of 1.15 eV are DD-RSH-CAM's by our DFT code for the crystal's own cell, whose atoms were relaxed likewise, but on a k-mesh and with its symmetry kept. That hardly changed the gap. DD-RSH-CAM's share of exact exchange falls from 100% at short range to 9% at long range, which is the inverse of the crystal's electronic permittivity, and is half way between at 0.4 Å.", "At each structure's end our DFT code searched for a lower electronic state, with the net spin free. The atoms were held in that search, so it can miss a state that is lower only once they have moved. For the states that count it found none more than 0.03 eV lower.", "With r²SCAN+rVV10, VASP also relaxed the states that are stable or nearly so in a larger supercell, of 96 atoms whose images lie 14.6 Å apart, and corrected them likewise. That changed their energies by +0.01 eV at −1. In that cell they and the perfect crystal were last relaxed with four k-points in place of one, which by itself changed their energies by up to 0.01 eV. DD-RSH-CAM wasn't run in that cell, and its energies at those charges are given the same changes. Any other charge takes the change of the nearest one that was repeated.", "As the Fermi level rises through the gap, the defect's charge goes from 0 to −1. (0/−1) is shallow: no deeper state of its hole was found, and a hydrogen-like model with a calculated band mass of 0.59 free-electron masses binds it by roughly 0.043 eV. No positive state was found to be stable in the gap.", "Counting from the valence-band top, the study from r²SCAN+rVV10's energies, in HSE06's gap of 1.0 eV, has (0/−1) shallow, about 0.043 eV from the valence-band top by a hydrogen-like model.", "At a charge of −1, it has 4 As at 2.49 Å, where Al had 4 As at 2.47 Å.", "In DD-RSH-CAM some of the charge is in a band at a charge of 0, so that state is left out.", "The defect's own relaxation in DD-RSH-CAM gained 0.03 eV at −1.", "These further numbers aren't settled. A state at a charge of 0 isn't counted, since some of the charge is in a band. If it is counted, then by DD-RSH-CAM's own states, at 0 and −1, (0/−1) lies 0.13 eV inside the valence band. The energy of so spread a hole depends on the cell. At its one k-point, the perfect crystal's highest filled level lies 0.50 eV below the valence-band top, and the hole gains up to 0.16 eV by exchange with itself.", "A shallow level's depth isn't the hybrid's own, since the model takes the mass and permittivity that the study in r²SCAN used."]}, "run_times": ["HSE06 single point, with a search for lower states, in our DFT code (48 atoms): 138 s on 8 vCPUs (AMD EPYC).", "HSE06 relaxation, with a search for lower states, in our DFT code, 3 runs (48 atoms): 60 to 362 s each on 8 vCPUs (AMD EPYC, Intel Xeon).", "HSE06 band edges of the host in our DFT code (8 atoms): 7 s on 16 vCPUs (AMD EPYC).", "HSE06 relaxation of the host's own cell in our DFT code (8 atoms): 22 s on 8 vCPUs (Intel Xeon).", "HSE06 band edges of the host in our DFT code (8 atoms): 18 s on 8 vCPUs (AMD EPYC).", "DD-RSH-CAM single point, with a search for lower states, in our DFT code (48 atoms): 179 s on 8 vCPUs (AMD EPYC).", "DD-RSH-CAM relaxation, with a search for lower states, in our DFT code, 3 runs (48 atoms): 82 to 472 s each on 8 vCPUs (AMD EPYC).", "DD-RSH-CAM band edges of the host in our DFT code (8 atoms): 8 s on 16 vCPUs (AMD EPYC).", "DD-RSH-CAM relaxation of the host's own cell in our DFT code (8 atoms): 57 s on 8 vCPUs (Intel Xeon).", "DD-RSH-CAM band edges of the host in our DFT code (8 atoms): 63 s on 8 vCPUs (Intel Xeon).", "HSE06 single point of a reference in our DFT code, 2 runs (1 to 2 atoms): 11 to 15 s each on 8 vCPUs (AMD EPYC).", "r²SCAN+rVV10 single point, with a search for lower states, in our DFT code, 2 runs (48 atoms): 31 to 89 s each on 8 vCPUs (AMD EPYC, Intel Xeon).", "r²SCAN+rVV10 single point of a reference in our DFT code, 2 runs (1 to 2 atoms): 4 s each on 8 vCPUs (AMD EPYC)."]}